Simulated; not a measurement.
{"formula": "YPt4CuAl2", "space_group": "R-3m", "property": "Bader charges", "method": {"name": "r²SCAN, with Bader's analysis of the density", "program": "our DFT code", "known_error": "In our tests on over 100 crystals, our DFT code's and VASP's mean charges of an element differed by 0.01 e in the median, and by about 0.3 e at most, in perchlorates, where our DFT code's match a calculation with all the electrons."}, "notes": ["Sites are numbered by element in the order of the structure's list, and are given only where an element's atoms differ by 0.05 e or more.", "A Bader charge is not an oxidation state: in a salt it's usually smaller, and in an alloy it also counts how the atoms share the space.", "Our own script averages the atoms' charges, and gives any maximum of the density on a bond between two like atoms of a non-metal or metalloid to those atoms.", "Electrons between the atoms, as in an electride, count as an atom's unless the density has a maximum there.", "The values leave out spin–orbit coupling."], "values": {"mean_charges_e": {"Y": 1.87, "Pt": -1.6, "Cu": 0.37, "Al": 2.09}, "charges_of_unlike_sites_e": {"Pt1": -1.23, "Pt2": -1.98}, "mean_basin_volumes_Å3": {"Y": 14.9, "Pt": 24.1, "Cu": 9.6, "Al": 5.7}}, "structure": {"cell": {"a": 4.229, "c": 25.605}, "sites": [["Y", "3a", 0, 0, 0], ["Pt", "6c", 0, 0, 0.1322], ["Pt", "6c", 0, 0, 0.4021], ["Cu", "3b", 0, 0, 0.5], ["Al", "6c", 0, 0, 0.2377]], "relaxed_in": "r²SCAN", "starting_structure": "a calculated one from the Alexandria database"}, "ground_state": {"method": "r²SCAN", "program": "our DFT code", "energy_above_hull_meV_per_atom": 92, "magnetic_order": "none"}, "run_times": {"this_property": ["Our DFT code, r²SCAN single point with Bader charges (8 atoms, 722 k-points): 29 s on 4 vCPUs (Intel Xeon)."]}}